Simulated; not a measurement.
{"material": "amorphous Si₅₃Al₄₇ oxynitride with 39% N", "nominal_atomic_percent": {"Al": 18.97, "N": 23.26, "O": 36.37, "Si": 21.4}, "how_its_cells_were_made": "The learned potential PET-MAD-S 1.6 cooled 6 melts of about 100 atoms (starting temperature 3800 to 4200 K) at 84 to 92 K/ps, with its pressure corrected to DFT's, to 45% of their starting temperature, and then to 300 K in a few ps. VASP, in r²SCAN+rVV10 without spin, then relaxed each glass's atoms and volume at 0 K. Springs kept the hot anions from pairing. So fast a quench leaves more disorder than a real glass has, and the composition may really crystallise or unmix.", "cell": "Number 2 of 6. One cell's values scatter about the glass's.", "atoms_in_the_cell": {"Al": 19, "N": 23, "O": 36, "Si": 21}, "structure": {"method": "A learned potential's quench, last relaxed in r²SCAN+rVV10 by our DFT code.", "cubic_cell_side_angstrom": 10.412, "positions_angstrom": {"Al": [[4.28, 3.76, 3.75], [8.1, 8.38, 7.85], [3.64, 9.97, 2.7], [2.64, 0.18, 10.34], [0.65, 9.13, 8.82], [3.29, 8.83, 7.53], [10.24, 6.92, 1.25], [9.96, 4.87, 5.18], [5.1, 5.13, 0.32], [2.12, 7.32, 2.58], [8.69, 0.86, 8.97], [4.38, 3.77, 6.51], [0.65, 2.51, 10.23], [2.0, 6.19, 5.8], [7.97, 10.33, 5.89], [3.72, 0.86, 5.72], [2.07, 8.76, 5.12], [6.22, 0.86, 3.63], [8.63, 1.22, 1.44]], "N": [[7.28, 7.31, 9.07], [3.67, 8.23, 1.99], [8.49, 6.23, 1.07], [9.37, 1.09, 5.55], [5.09, 8.65, 7.87], [5.04, 2.54, 9.99], [5.58, 4.59, 5.0], [9.05, 2.46, 2.78], [0.99, 3.48, 1.35], [1.16, 4.17, 6.03], [3.52, 2.77, 5.16], [10.21, 0.21, 8.14], [0.42, 9.28, 5.66], [8.21, 8.15, 5.95], [0.44, 8.1, 2.42], [6.58, 0.97, 1.66], [7.48, 10.17, 7.7], [1.75, 1.26, 6.22], [2.43, 9.44, 8.99], [9.94, 7.86, 7.81], [6.66, 4.69, 9.9], [7.0, 9.86, 4.41], [3.38, 4.47, 0.22]], "O": [[7.6, 2.23, 8.93], [2.27, 7.62, 6.77], [2.03, 9.89, 3.48], [9.83, 0.16, 2.85], [7.58, 7.29, 3.4], [5.72, 6.21, 1.75], [1.5, 6.06, 1.45], [9.57, 1.72, 0.06], [6.21, 8.68, 1.17], [0.81, 2.4, 3.96], [0.48, 3.25, 8.67], [6.74, 2.34, 4.4], [0.3, 7.52, 10.04], [3.02, 4.69, 2.94], [5.63, 7.42, 5.07], [8.36, 4.31, 5.45], [1.29, 10.41, 1.04], [3.94, 0.62, 1.22], [4.49, 0.51, 3.9], [5.55, 6.12, 7.4], [8.24, 10.17, 0.15], [4.91, 0.84, 7.1], [10.33, 4.84, 3.48], [4.79, 6.9, 10.04], [9.25, 5.46, 9.06], [3.4, 9.57, 5.87], [2.38, 1.94, 9.91], [5.72, 0.01, 9.66], [7.32, 4.64, 3.03], [3.04, 3.64, 8.02], [2.32, 7.17, 4.31], [1.28, 5.68, 8.21], [5.65, 3.47, 7.6], [4.9, 2.95, 2.32], [0.08, 6.49, 5.61], [3.62, 5.47, 6.03]], "Si": [[9.74, 1.43, 3.97], [6.38, 3.22, 9.01], [10.41, 6.54, 8.75], [7.06, 8.2, 4.65], [0.75, 9.69, 2.39], [5.18, 6.07, 5.8], [7.89, 5.9, 9.88], [1.41, 4.11, 7.76], [1.81, 2.67, 5.36], [5.13, 1.85, 1.17], [3.48, 3.13, 9.6], [7.38, 6.09, 2.35], [5.78, 10.21, 7.99], [5.67, 7.26, 8.56], [9.91, 7.95, 6.08], [0.3, 0.4, 6.51], [10.41, 3.46, 2.69], [4.97, 7.65, 1.16], [7.1, 3.91, 4.51], [2.26, 4.61, 1.5], [6.66, 10.07, 0.49]]}}, "density": {"method": "The volume that VASP's r²SCAN+rVV10 gave after the learned potential's quench.", "known_error": "It was 4% from the measured density (root mean square) in 45 oxide glasses and dense films.", "g_per_cm3": 2.94}, "thermal_conductivity": {"method": "Calculated by the harmonic theory of Allen and Feldman, in r²SCAN+rVV10 without spin, by our plane-wave PAW DFT code. That relaxed the cell's atoms again at its volume, to 0.003 eV/Å, and found its force constants by perturbation theory, at 500 eV and Γ. They were interpolated to 4×4×4 wavevectors, with the long-ranged forces of the Born charges. A mode's diffusivity sums its couplings to the others by the heat flux, and we gave that sum's delta function a Gaussian's standard deviation of 1.6 meV, which is four spacings of the lower half of the modes. The modes have Bose–Einstein statistics, and the structure is frozen at every temperature. Anharmonicity, the long free paths of sound waves, any electrons' heat and a film's interfaces are left out.", "known_error": "It usually reads low, and it failed its check on films. For about 55 bulk oxide glasses at room temperature, it gave a median 0.8 of the measured value, and 0.65 to 1.1 for eight in ten. About a quarter of those were measured as diffusivities, which we multiplied by our own heat capacities. For 19 oxide and nitride films the median was 0.8 too, but that range was 0.5 to 1.6, and it predicted the changes between one laboratory's films no better than assuming none. In–Zn and In–Ga–Zn oxides read 0.45 to 0.75, and no oxide of Hf or Zr could be checked. Other temperatures are nearly unchecked, and the cold values can be much lower still, as Si₃N₄'s was at 100 K.", "cautions": ["Some of these results are doubtful; see the notes after them."], "at_300_k_w_per_m_k": 1.28, "along_x_y_and_z_at_300_k_w_per_m_k": [1.27, 1.27, 1.3], "by_temperature_w_per_m_k": {"100 K": 0.511, "150 K": 0.795, "200 K": 1.01, "250 K": 1.17, "300 K": 1.28, "400 K": 1.44, "500 K": 1.53, "600 K": 1.59}, "notes_on_the_results": {"cautions": ["In this cell, halving or doubling the Gaussian changes the value at 100 K by 14%."]}}, "dielectric_response": {"method": "Perturbation theory in r²SCAN+rVV10 by our DFT code, on a shifted 2×2×2 mesh, with the ions' part from the harmonic modes at Γ. One soft mode can dominate that part in a cell.", "known_error": "These weren't themselves checked against measurements. In 356 oxide cells both constants were a median 2% above those of a method in VASP, whose static constant erred by about 25% against measured oxides. That one was 1.6 to 1.8 times too high for five of nine films with much La or Zr, and only 0.4 to 0.6 of the four highest measured constants, those of Nb₂O₅, SrTa₂O₆, LaLuO₃ and a bismuth borate.", "electronic_dielectric_constant": 3.17, "static_dielectric_constant": 7.58, "mean_born_charges_e": {"Al": 2.78, "N": -2.2, "O": -1.91, "Si": 3.18}}, "run_times": ["r²SCAN+rVV10 relaxation, perturbation theory with a field and Allen–Feldman sums in our DFT code (99 atoms): 351 s on 16 vCPUs (AMD EPYC)."]}